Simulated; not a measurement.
{"formula": "LaFe2SiN", "space_group": "Cmcm", "property": "relaxed structure and formation energy", "method": {"name": "r²SCAN", "program": "dft", "known_error": "On magnetic metals in our tests, it missed measured formation enthalpies by 0.08 eV per atom and volumes by 2% on average. Its competing phases and elements may have used any of our builds. Put on one zero, their energies agreed within 0.13 meV per atom in nine of ten, but about one magnetic run in fifty ended in another state."}, "notes": ["A learned potential took the relaxation's first steps, and DFT finished it. No distortion of lower symmetry was looked for, except any that an order of spins or orbitals brings, so the crystal may be unstable against one.", "The hull is built from a list of measured and predicted phases of these elements, in the same method. Most of those were relaxed by a learned potential and then loosely by DFT, which in a few left the potential's cell as it was.", "In our tests the cohesive energies of 22 transition metals missed by 0.4 eV per atom on average, and a compound carries its elements' errors in proportion.", "Our list of phases has no other structure of this formula, so none was compared.", "r²SCAN can give a metal moments that are too large, or that the real one lacks, and can choose the wrong order."], "caution": "Some of these results are doubtful; see the notes after them.", "structure": {"cell": {"a": 3.73, "b": 11.065, "c": 7.247}, "sites": [["La", "4c", 0, 0.4564, 0.25], ["Fe", "8f", 0, 0.1684, 0.0528], ["Si", "4c", 0, 0.7304, 0.25], ["N", "4a", 0, 0, 0]], "relaxed_in": "r²SCAN", "before_relaxation": {"source": "a calculated one from the Alexandria database", "space_group": "Cmcm", "cell": {"a": 3.873, "b": 10.716, "c": 6.792}, "sites": [["La", "4c", 0, 0.4453, 0.25], ["Fe", "8f", 0, 0.1619, 0.0598], ["Si", "4c", 0, 0.7256, 0.25], ["N", "4a", 0, 0, 0]]}}, "values": {"formation_energy_eV_per_atom": -0.743, "energy_above_hull_meV_per_atom": 78, "cohesive_energy_eV_per_atom": 5.29, "band_gap_eV": 0.0, "states_at_fermi_level_per_eV_per_atom": 0.08, "unenhanced_sommerfeld_coefficient_mJ_per_K2_per_mol_of_atoms": 0.2, "density_g_per_cm3": 6.5, "volume_Å3_per_atom": 14.95, "magnetic_order": "antiferromagnetic", "kind_of_order_is_decided_in_this_method": true, "net_moment_μB_per_formula_unit": 0.0, "dimensions_of_bonding": 3, "is_polar": false, "nearest_neighbours_Å": {"Fe–N": 1.9, "Fe–Si": 2.45, "La–N": 2.64}, "neighbours": {"La": "4 N at 2.64 Å, 3 Si (1 at 3.03 and 2 at 3.12 Å), 10 Fe (4 at 3.19, 4 at 3.32 and 2 at 3.49 Å) and 4 La (2 at 3.73 and 2 at 3.75 Å)", "Fe": "1 N at 1.90 Å, 3 Si (2 at 2.45 and 1 at 2.46 Å), 3 Fe (2 at 2.71 and 1 at 2.86 Å) and 4 La (2 at 3.19 and 2 at 3.32 Å)", "Si": "6 Fe (4 at 2.45 and 2 at 2.46 Å) and 3 La (1 at 3.03 and 2 at 3.12 Å)", "N": "2 Fe at 1.90 Å (180° apart) and 4 La at 2.64 Å [NFe₂La₄ octahedron]"}, "shortest_distances_of_other_pairs_Å": {"Si–Si": 3.73}, "lowest_mixture_of_other_formulas": [{"formula": "LaFeSiN", "space_group": "P4/nmm", "share_of_atoms": 0.533, "formation_energy_eV_per_atom": -1.024, "structure_is_by_analogy": true}, {"formula": "Fe10Si", "space_group": "C2/m", "share_of_atoms": 0.244, "formation_energy_eV_per_atom": -0.097, "structure_is_by_analogy": true}, {"formula": "La3Fe2Si2N3", "space_group": "I4/mmm", "share_of_atoms": 0.222, "formation_energy_eV_per_atom": -1.13, "structure_is_from": "OQMD"}], "energy_above_that_mixture_meV_per_atom": 78}, "notes_on_the_results": {"notes": ["The states at the Fermi level are averaged over about 0.1 eV. Its bands overlap so little that this average may be what gives it most of them, so they and the Sommerfeld coefficient are only rough.", "Through its 4 N, La shares edges with 4 La, and corners with 4 La (La–N–La 180°). That count leaves out Fe and Si.", "The formation energy is relative to double hcp La, ferromagnetic bcc Fe, diamond Si and N₂ molecules.", "Any gap is under 0.05 eV, as the valence and conduction bands touch or nearly do.", "Its bands, in r²SCAN, touch or overlap only slightly, and that functional can close a real gap."]}, "run_times": {"relaxation_and_ground_state": ["The learned potential PET-OMat, first guess at the structure, which DFT may not use (10 atoms): 12 s on 4 vCPUs (AMD EPYC).", "r²SCAN single point, 6 runs (10 atoms): from 9 s (72 k-points, spin-polarised) to 34 s (240 k-points, spin-polarised, light settings) on 4 vCPUs, summing to 1.9 min.", "r²SCAN single point, 12 runs (spin-polarised): from 6 s to 19 s (both of those: 10 atoms, 240 k-points, light settings) on 16 vCPUs, summing to 2.6 min.", "r²SCAN relaxation, 4 runs (spin-polarised): from 11 s (10 atoms, 300 k-points, 7 steps) to 32 s (20 atoms, 150 k-points, 7 steps) on 16 vCPUs (AMD EPYC), summing to 73 s.", "r²SCAN single point with band energies, 3 runs (20 atoms, 120 k-points, spin-polarised): from 21 s (bands at 23 k-points) to 31 s (bands at 86 k-points) on 16 vCPUs (AMD EPYC), summing to 77 s.", "Together these used 90 vCPU-minutes."]}}